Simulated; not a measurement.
{"formula": "LaGa4Am3O12", "space_group": "Pm", "property": "relaxed structure and formation energy", "method": {"name": "r²SCAN", "program": "dft", "known_error": "On compounds of Pa to Cm in our tests, with or without rVV10, it missed over 50 measured formation enthalpies by 0.07 to 0.08 eV per atom and 147 volumes by 2.2% on average."}, "notes": ["DFT took every step of the relaxation. No distortion of lower symmetry was looked for, except any that an order of spins or orbitals brings, so the crystal may be unstable against one.", "The values with spin–orbit coupling rest on a further run, with no atom moved and the spins started along c. All the others leave it out. With Pa to Cm we haven't tested the coupling's effect on the formation energy against measurement, and it can differ much between functionals and between programs.", "The hull is built from a list of measured and predicted phases of these elements, in the same method. Most of those were relaxed by a learned potential and then loosely by DFT, which in a few left the potential's cell as it was.", "In our tests the cohesive energies of Th to Cm missed by up to 1 eV per atom.", "The density takes Am's mass number as 243.", "A label such as Ga1 counts that element's sites, in the structure's order.", "Our list of phases has no other structure of this formula, so none was compared.", "Nearly all the compounds of Am from which the hull is built are copies of like elements' compounds, so a missing competing phase is likelier than usual.", "A partly filled 5f shell has several states in r²SCAN, and a calculation can end in one that is up to 0.1 eV per atom above the lowest, with another gap and another ranking of the magnetic orders. In our tests against measurement, r²SCAN bound trivalent americium too weakly, by about 0.8 eV for each Am atom, and tetravalent by 0.4. So it can make americium divalent where it really isn't.", "The moments on americium are the spins alone, without the orbital moment. In trivalent americium, the usual kind, the orbital moment cancels the spin, so americium may really have no moment.", "Americium has no stable isotope, so this crystal is radioactive.", "r²SCAN can choose the wrong magnetic order, or give one to a crystal that really has none."], "values": {"formation_energy_eV_per_atom": -2.732, "energy_above_hull_meV_per_atom": 30, "cohesive_energy_eV_per_atom": 5.54, "band_gap_eV": 0.36, "gap_is_direct": false, "least_direct_gap_eV": 0.54, "density_g_per_cm3": 9.61, "volume_Å3_per_atom": 11.57, "magnetic_order": "ferromagnetic", "kind_of_order_is_decided_in_this_method": true, "net_moment_μB_per_formula_unit": 18.0, "formation_energy_with_spin_orbit_eV_per_atom": -2.753, "band_gap_with_spin_orbit_eV": 0.27, "dimensions_of_bonding": 3, "is_polar": true, "nearest_neighbours_Å": {"Ga–O": 1.97, "Am–O": 2.36, "La–O": 2.4}, "neighbours": {"La": "10 O at 2.40 to 3.03 Å [2 more O at 3.29 Å]", "Ga1 and Ga2": "6 O at 1.97 to 2.00 Å [GaO₆ octahedron]", "Am1 and Am2": "10 O at 2.36 to 3.11 Å [2 more O at 3.32 to 3.34 Å]", "Am3": "10 O (8 at 2.37 to 2.72 and 2 at 3.05 to 3.09 Å) [2 more O at 3.27 Å]", "O1": "2 Ga at 1.99 Å (157° apart), 1 Am at 2.37 Å and 2 La at 2.54 and 3.01 Å", "O2": "2 Ga at 1.98 Å (160° apart), 2 La at 2.43 and 3.03 Å and 2 Am at 2.49 and 3.04 Å", "O3 and O4": "2 Ga at 1.97 Å (157° apart) and 4 Am (2 at 2.36 to 2.49 and 2 at 3.04 to 3.11 Å)", "O5": "2 Ga at 1.97 and 1.98 Å (152° apart), 2 Am at 2.37 and 2.72 Å and 1 La at 2.68 Å", "O6": "2 Ga at 1.98 and 2.00 Å (154° apart) and 3 Am (1 at 2.37, 1 at 2.63 and 1 at 2.72 Å)", "O7": "2 Ga at 1.98 and 2.00 Å (152° apart), 2 Am at 2.36 and 2.63 Å and 1 La at 2.74 Å", "O8": "2 Ga at 1.97 and 1.98 Å (155° apart), 1 La at 2.40 Å and 2 Am at 2.62 and 2.74 Å"}, "shortest_distances_of_other_pairs_Å": {"Ga–Am": 3.19, "La–Ga": 3.22, "Am–Am": 3.81, "La–Am": 3.82, "Ga–Ga": 3.84}, "lowest_mixture_of_other_formulas": [{"formula": "Ga5Am3O12", "space_group": "Ia-3d", "share_of_atoms": 0.5, "formation_energy_eV_per_atom": -2.564, "structure_is_by_analogy": true}, {"formula": "LaGaO3", "space_group": "Pnma", "share_of_atoms": 0.25, "formation_energy_eV_per_atom": -2.966, "structure_is_from": "the Materials Project"}, {"formula": "GaAm3O6", "space_group": "Cmc2_1", "share_of_atoms": 0.25, "formation_energy_eV_per_atom": -2.955, "structure_is_by_analogy": true}], "energy_above_that_mixture_meV_per_atom": 30}, "structure": {"cell": {"a": 5.436, "b": 7.771, "c": 5.479, "beta": 90.39}, "sites": [["La", "1a", 0.0035, 0, 0.0086], ["Ga", "2c", 0.0088, 0.2516, 0.5415], ["Ga", "2c", 0.509, 0.2516, 0.0397], ["Am", "1a", 0.513, 0, 0.5039], ["Am", "1b", 0.0125, 0.5, 0.0775], ["Am", "1b", 0.5055, 0.5, 0.5749], ["O", "1a", 0.0803, 0, 0.5523], ["O", "1a", 0.4489, 0, 0.0542], ["O", "1b", 0.5807, 0.5, 0.0229], ["O", "1b", 0.9387, 0.5, 0.5262], ["O", "2c", 0.2112, 0.2883, 0.8393], ["O", "2c", 0.3066, 0.284, 0.3391], ["O", "2c", 0.7091, 0.2155, 0.7393], ["O", "2c", 0.8048, 0.2201, 0.2442]], "relaxed_in": "r²SCAN", "before_relaxation": {"source": "a guess, made by putting other elements into another crystal's structure, with its cell estimated from like compounds, by learned potentials and a fit to DFT's volumes", "space_group": "Pm", "cell": {"a": 5.427, "b": 7.68, "c": 5.452, "beta": 90.04}, "sites": [["La", "1a", 0, 0, 0], ["Ga", "2c", 0.008, 0.251, 0.5415], ["Ga", "2c", 0.509, 0.2515, 0.0384], ["Am", "1a", 0.5194, 0, 0.4922], ["Am", "1b", 0.0196, 0.5, 0.0891], ["Am", "1b", 0.4983, 0.5, 0.5864], ["O", "1a", 0.0922, 0, 0.5557], ["O", "1a", 0.4332, 0, 0.061], ["O", "1b", 0.5933, 0.5, 0.0164], ["O", "1b", 0.925, 0.5, 0.5178], ["O", "2c", 0.2167, 0.2961, 0.8315], ["O", "2c", 0.299, 0.2947, 0.3306], ["O", "2c", 0.7131, 0.2076, 0.7432], ["O", "2c", 0.7984, 0.209, 0.2484]]}}, "notes_on_the_results": {"notes": ["Through its 10 O, La shares faces with 4 Ga and 2 Am, edges with 4 Ga and 4 Am, and corners with 4 La and 4 Am. Through its 6 O, each Ga shares faces with 1 La and 3 Am, edges with 1 La and 3 Am, and corners with 6 Ga (Ga–O–Ga 152 to 160°). Through its 10 O, Am1 shares faces with 2 La and 4 Ga, edges with 2 La, 4 Ga and 2 Am, and corners with 8 Am. Through its 10 O, Am2 shares faces with 4 Ga and 2 Am, edges with 2 La, 4 Ga and 2 Am, and corners with 8 Am. Through its 10 O, Am3 shares faces with 4 Ga and 2 Am, edges with 4 Ga and 4 Am, and corners with 4 La and 4 Am.", "The formation energy is relative to double hcp La, α-Ga, distorted double hcp Am (antiferromagnetic in r²SCAN, unlike the real metal) and O₂ molecules.", "The relaxed crystal is itself among the listed phases, one built by analogy with a form of LaNd₃Ga₄O₁₂.", "The band gap is indirect, from Γ to the zone-boundary point k = (0.5, 0, −0.5). Both edges of the gap belong to the majority spin. The least direct gap within one spin lies at the zone-boundary point k = (0.5, 0, −0.5). r²SCAN puts the filled 5f levels of americium too high and the empty ones too low, so the real gap may be much wider than r²SCAN's, as it was by 1.5 to 2 eV in our tests of three dioxides. Here k is in the reciprocal axes of the conventional cell.", "Spin–orbit coupling changes the gap by at most a third, and on average narrows the direct gaps by under a third of the least one, so the bands are taken not to be inverted by it."]}, "run_times": {"relaxation_and_ground_state": ["r²SCAN single point (20 atoms, 36 k-points, spin-polarised): 2.2 min on 4 vCPUs (Intel Xeon).", "r²SCAN single point, 32 runs (spin-polarised): from 25 s (20 atoms, 60 k-points, light settings) to 2.6 min (20 atoms, 180 k-points) on 16 vCPUs (Intel Xeon), summing to 30 min.", "r²SCAN relaxation (20 atoms, 90 k-points, spin-polarised, 7 steps): 4.5 min on 16 vCPUs (Intel Xeon).", "r²SCAN single point with band energies, 3 runs (20 atoms, spin-polarised): from 54 s (60 k-points, bands at 18 k-points) to 3.7 min (180 k-points, bands at 186 k-points) on 16 vCPUs (Intel Xeon), summing to 6.0 min.", "r²SCAN+SOC single point with band energies, 2 runs (20 atoms, 60 k-points): 3.8 min (bands at 18 k-points) and 17 min (with a search for the band edges over many further k-points) on 16 vCPUs (Intel Xeon).", "Together these used 17 vCPU-hours."]}}